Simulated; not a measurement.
{"formula": "BaNiGe", "space_group": "C2/m", "property": "relaxed structure and formation energy", "method": {"name": "r²SCAN", "program": "dft", "known_error": "On alloys and other crystals with few anions or none in our tests, it missed measured formation enthalpies by 0.05 eV per atom and volumes by 1.5% on average. Its competing phases and elements may have used any of our builds. Put on one zero, their energies agreed within 0.13 meV per atom in nine of ten, but about one magnetic run in fifty ended in another state."}, "notes": ["A learned potential took the relaxation's first steps, and DFT finished it. No distortion of lower symmetry was looked for, except any that an order of spins or orbitals brings, so the crystal may be unstable against one.", "The hull is built from a list of measured and predicted phases of these elements, in the same method. Most of those were relaxed by a learned potential and then loosely by DFT, which in a few left the potential's cell as it was.", "In our tests the cohesive energies of 22 transition metals missed by 0.4 eV per atom on average, and a compound carries its elements' errors in proportion.", "The states at the Fermi level are averaged over about 0.1 eV.", "The formation energy is relative to bcc Ba, ferromagnetic fcc Ni and diamond Ge."], "values": {"formation_energy_eV_per_atom": -0.548, "energy_above_hull_meV_per_atom": 0, "cohesive_energy_eV_per_atom": 4.07, "band_gap_eV": 0.0, "states_at_fermi_level_per_eV_per_atom": 0.58, "unenhanced_sommerfeld_coefficient_mJ_per_K2_per_mol_of_atoms": 1.37, "density_g_per_cm3": 5.89, "volume_Å3_per_atom": 25.26, "magnetic_order": "none", "dimensions_of_bonding": 3, "is_polar": false, "nearest_neighbours_Å": {"Ni–Ge": 2.31, "Ba–Ni": 3.11}, "neighbours": {"Ba": "5 Ni at 3.11 to 3.77 Å, 7 Ge at 3.49 to 3.69 Å and 2 Ba at 3.82 and 3.94 Å", "Ni": "3 Ge (2 at 2.31 and 1 at 2.33 Å), 2 Ni at 2.56 Å and 5 Ba at 3.11 to 3.77 Å", "Ge": "3 Ni (2 at 2.31 and 1 at 2.33 Å) and 7 Ba at 3.49 to 3.69 Å"}, "shortest_distances_of_other_pairs_Å": {"Ge–Ge": 3.87}, "lowest_mixture_of_other_formulas": [{"formula": "BaNi2Ge2", "space_group": "Cmcm", "share_of_atoms": 0.417, "formation_energy_eV_per_atom": -0.522, "structure_is_by_analogy": true}, {"formula": "BaNi2Ge", "space_group": "Pmmn", "share_of_atoms": 0.333, "formation_energy_eV_per_atom": -0.392, "structure_is_from": "Alexandria"}, {"formula": "Ba2Ge", "space_group": "Pnma", "share_of_atoms": 0.25, "formation_energy_eV_per_atom": -0.64, "structure_is_from": "the Materials Project"}], "energy_above_that_mixture_meV_per_atom": -39}, "measured": ["Measured on BaNiGe (Pnma): volume 25.03 Å³/atom (293 K, diffraction)."], "structure": {"cell": {"a": 12.429, "b": 4.174, "c": 6.009, "beta": 103.55}, "sites": [["Ba", "4i", 0.1014, 0, 0.3056], ["Ni", "4i", 0.2097, 0, 0.8881], ["Ge", "4i", 0.3696, 0, 0.1834]], "relaxed_in": "r²SCAN", "before_relaxation": {"source": "a calculated one from the Alexandria database", "space_group": "C2/m", "cell": {"a": 12.464, "b": 4.235, "c": 6.053, "beta": 104.04}, "sites": [["Ba", "4i", 0.1026, 0, 0.3073], ["Ni", "4i", 0.2082, 0, 0.8856], ["Ge", "4i", 0.3713, 0, 0.1831]]}}, "notes_on_the_results": {"notes": ["Another structure of this formula, a measured one (COD 4335167) in space group Pnma, is level with the crystal, and has nearly the same volume.", "No lower state came from starting with parallel or opposed spins."]}, "run_times": {"relaxation_and_ground_state": ["The learned potential PET-OMat, first guess at the structure, which DFT may not use (6 atoms): 11 s on 4 vCPUs (AMD EPYC).", "r²SCAN single point, 11 runs (6 atoms): from 7 s (240 k-points, light settings) to 29 s (576 k-points) on 4 vCPUs, summing to 2.7 min.", "r²SCAN single point, 4 runs (12 atoms, spin-polarised, light settings): from 10 s (120 k-points) to 17 s (144 k-points) on 16 vCPUs (AMD EPYC), summing to 49 s.", "r²SCAN relaxation (6 atoms, 240 k-points, 5 steps): 8 s on 16 vCPUs (AMD EPYC).", "r²SCAN single point with band energies (6 atoms, 360 k-points, bands at 404 k-points): 10 s on 16 vCPUs (AMD EPYC).", "Together these used 29 vCPU-minutes."]}}